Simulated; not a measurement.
{"formula": "K2PbCoO4", "space_group": "I-4", "property": "magnetocrystalline anisotropy and orbital moments", "method": {"name": "r²SCAN with spin–orbit coupling, by second variation with a local stand-in for r²SCAN's exchange–correlation kernel in the spins' response", "program": "dft", "known_error": "On insulators with first-row d³ or high-spin d⁵ ions in our tests, it missed the measured anisotropy by up to 0.35 meV per magnetic atom."}, "notes": ["The finest k-mesh has 2,744 points, with 84 empty bands and a smearing of 0.1 eV.", "The remaining notes are on the crystal's structure and ground state.", "In our tests on oxides, the gap in r²SCAN with a U missed measured ones by 0.5 eV on average, and was about as often too wide as too narrow.", "r²SCAN+U can choose the wrong magnetic order, or give one to a crystal that really has none."], "caution": "Some of these results are doubtful; see the notes after them.", "structure": {"cell": {"a": 6.033, "c": 7.433}, "sites": [["K", "2a", 0, 0, 0], ["K", "2c", 0, 0.5, 0.25], ["Pb", "2b", 0, 0, 0.5], ["Co", "2d", 0, 0.5, 0.75], ["O", "8g", 0.1611, 0.2518, 0.6433]], "relaxed_in": "r²SCAN+U (U = 2.3 eV on Co)", "starting_structure": "a calculated one from the Alexandria database"}, "values": {"anisotropy_constant_MJ_per_m3": null}, "ground_state": {"method": "r²SCAN+U", "program": "dft", "energy_above_hull_meV_per_atom": 56, "magnetic_order": "ferromagnetic"}, "notes_on_the_results": {"notes": ["None of the figures below is given as a value, since r²SCAN loses the gap that the crystal has in its ground state.", "Spin–orbit coupling is added to the collinear state by second variation. In r²SCAN the spin moments within atomic spheres are Co 2.46, O 0.08 μB. This calculation leaves out the U, so its moments and gap differ from the ground state's. The net spin moment gives μ₀M = 0.26 T.", "The spins come out lying in the plane at right angles to c. Along c they cost 0.216 meV per magnetic atom more, so K = −0.256 MJ/m³, to within about 0.077 from the k-points and their smearing.", "Orbital moments within atomic spheres, in second variation, with the spins along c and then along a, and positive where parallel to the atom's spin: Co 0.070 and 0.085 μB."]}, "run_times": {"this_property": ["r²SCAN single point with force-theorem magnetic anisotropy (8 atoms, 5×5×5 k-mesh, spin-polarised): 69 s on 4 vCPUs (Intel Xeon).", "r²SCAN single point with force-theorem magnetic anisotropy, 2 runs (8 atoms, 7×7×7 k-mesh, spin-polarised): 43 s and 2.8 min (14×14×14 k-mesh for the non-self-consistent bands) on 16 vCPUs (Intel Xeon).", "pymatgen, Ewald sums of magnetic dipoles: 1 s on 4 vCPUs (Intel Xeon).", "Together these used 60 vCPU-minutes."]}}